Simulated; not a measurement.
{"formula": "Ag2WS4", "space_group": "I-42m", "property": "refractive index and optical absorption", "method": {"name": "r²SCAN+rVV10 by independent particles, moved to HSE06's gap, without excitons, local fields, phonons or spin–orbit coupling", "program": "dft", "known_error": "In our tests on 54 crystals with direct gaps over 1.2 eV, it missed the refractive index measured below the gap by 3% on average, while Abbe numbers were about a quarter too high, and absorption near the edge was often only half the measured."}, "notes": ["Local fields would lower the index and the absorption most for light polarised perpendicular to its layers. In our tests on four layered semiconductors, that index less the one within the layers was 0.2 to 0.6 too high, so a large birefringence may be half the real one, and a small one many times too small or of the wrong sign. If p, d or f levels of W form a band edge, spin–orbit coupling mixes them, which can brighten a weak or forbidden transition, though not one that parity forbids.", "The onsets share the error of HSE06's gap. In our tests on nine compounds of Cu with an early transition metal, HSE06 was usually too wide, by 0.3 eV on average, and in two such oxides of Ag it was within 0.25.", "Coordinates of k are in the reciprocal axes of the conventional cell.", "The remaining notes are on the crystal's structure and ground state.", "r²SCAN+rVV10 puts Cu's and Ag's filled d levels too high, so such a compound's gap is typically 0.6 to 1.1 eV too narrow, and can close."], "caution": "Some of these results are doubtful; see the notes after them.", "values": {"refractive_index_at_long_wavelengths": 2.6, "electronic_permittivity": 6.76, "refractive_index_at_589_nm": 2.95, "refractive_index_at_589_nm_by_polarisation": {"across c": 2.96, "along c": 2.94}, "birefringence_at_long_wavelengths": 0.085, "birefringence_at_589_nm": 0.016, "abbe_number": null, "onset_of_direct_absorption_at_1_per_μm_eV": 2.5, "onset_above_band_gap_eV": 0.39, "onset_of_direct_absorption_at_10_per_μm_eV": 2.55, "direct_absorption_at_589_nm_per_μm": 0, "efficiency_of_an_ideal_solar_cell_0.5_μm_thick_by_direct_absorption_percent": 10.2}, "structure": {"cell": {"a": 5.911, "c": 9.596}, "sites": [["Ag", "4c", 0, 0.5, 0], ["W", "2a", 0, 0, 0], ["S", "8i", 0.2115, 0.2115, 0.1429]], "relaxed_in": "r²SCAN+rVV10", "starting_structure": "a guess, made by putting other elements into another crystal's structure, and relaxing or resizing it with learned potentials"}, "ground_state": {"method": "r²SCAN+rVV10", "program": "dft", "energy_above_hull_meV_per_atom": 106, "magnetic_order": "none"}, "notes_on_the_results": {"notes": ["Every transition is moved up by 0.65 eV, which makes the least direct gap 2.49 eV, as in HSE06. The band gap in HSE06 is 2.11 eV, and without phonons nothing is absorbed between the two.", "The transition across r²SCAN+rVV10's least direct gap, at the zone-boundary point k = (0.5, 0.5, 0), is forbidden or nearly so: its Kane energy 2|p|²/m is under 0.01 eV. The first transition at that point whose mean Kane energy is 1 eV or more lies 1.07 eV higher. But absorption is strong just above that gap, so the transition across the least direct gap doesn't describe the edge.", "The polarisations' onsets lie close together: their spread, from where one reaches 1 per μm to where all do, is 0.03 eV.", "Up to 9 eV, the mean ε₂, smoothed by 0.1 eV, has 5 peaks, of which the lowest in energy and the most prominent are 6.0 at 2.9 eV, 7.4 at 3.7 eV, 7.0 at 6.0 eV and 5.3 at 7.8 eV.", "The mean index rises by 0.8862 from 656 to 486 nm, for an Abbe number of 2.2, which doesn't count, since the crystal absorbs at or near those wavelengths.", "Sunlight (AM1.5G) offers 12.3 mA/cm² above the band gap of 2.11 eV, of which a film 500 nm thick on a mirror, with no reflection at its front, absorbs 6.2 by direct transitions. With only the radiative loss of a perfect absorber with that gap, a film's efficiency would be 10.2%. With so indirect a gap a real film also absorbs with a phonon's help, as silicon does, and could be far more efficient.", "Spin–orbit coupling, which is left out, narrows the least direct gap by 0.07 eV, and may move the onsets by as much.", "The remaining notes are on the crystal's structure and ground state.", "Only estimates put some other structures of this formula higher, so one may still be lower. They rest partly on a stored DFT result in the DFT code's r²SCAN, shifted by a fit to the scale of the DFT code's r²SCAN+rVV10, and partly on a structure that a learned potential relaxed, and DFT didn't."]}, "run_times": {"this_property": ["HSE06 single point with band energies (7 atoms, 5×5×5 k-mesh, bands at 5 k-points): 14 s on 16 vCPUs (AMD EPYC).", "r²SCAN+rVV10 single point with independent-particle optics (7 atoms, 5×5×5 k-mesh, 75 bands, k·p interpolation between the k-points): 33 s on 4 vCPUs (Intel Xeon).", "r²SCAN+rVV10 single point with independent-particle optics (7 atoms, 5×5×5 k-mesh, 1 k-point for the optics, 18 empty bands): 36 s on 4 vCPUs (Intel Xeon).", "Together these used 8.3 vCPU-minutes."]}}